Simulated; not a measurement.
{"formula": "Cu2ZrBr6", "space_group": "R-3", "property": "band gap", "method": {"name": "HSE06, without phonons or spin–orbit coupling, but for the values that name the coupling", "program": "dft", "known_error": "In our tests on nine compounds of Cu with an early transition metal, HSE06 was usually too wide, by 0.3 eV on average, and in two such oxides of Ag it was within 0.25."}, "notes": ["Coordinates of k are in the reciprocal axes of the conventional cell.", "The remaining notes are on the crystal's structure and ground state.", "r²SCAN binds monovalent Cu in halides too weakly against divalent Cu and the metal, by 0.3 to 0.5 eV for each Cu atom in our tests against measurement. So it makes the real CuCl, CuBr and CuI unstable, and halides with less Cu too stable."], "structure": {"cell": {"a": 6.662, "c": 18.773}, "sites": [["Cu", "6c", 0, 0, 0.2581], ["Zr", "3a", 0, 0, 0], ["Br", "18f", 0.0172, 0.3289, 0.083]], "relaxed_in": "r²SCAN+rVV10", "starting_structure": "a calculated one, made by putting other elements into a structure from the Materials Project or the Crystallography Open Database and relaxing it with the learned potential PET-OMat"}, "values": {"band_gap_eV": 2.54, "gap_type": "indirect", "valence_top_at": "Γ", "conduction_bottom_at": "zone-boundary point k = (0.5, 0, 0.5)", "least_direct_gap_eV": 2.77, "least_direct_gap_at": "Γ", "band_gap_with_spin_orbit_eV": 2.52}, "ground_state": {"method": "r²SCAN+rVV10", "program": "dft", "energy_above_hull_meV_per_atom": 33, "band_gap_eV": 1.47, "magnetic_order": "none"}, "notes_on_the_results": {"notes": ["The gap with spin–orbit coupling is HSE06's, less the 0.02 eV that the coupling takes from the gap in r²SCAN on this structure."]}, "run_times": {"this_property": ["HSE06 single point with band energies (9 atoms, 4×4×4 k-mesh, bands at 2 k-points): 33 s on 16 vCPUs (Intel Xeon).", "r²SCAN single point, 2 runs (9 atoms): 5 s (50 k-points) and 12 s (196 k-points) on 4 vCPUs (Intel Xeon).", "r²SCAN single point with band energies, 4 runs (9 atoms, 50 k-points): from 7 s (bands at 35 k-points) to 14 s (bands at 64 k-points) on 4 vCPUs (Intel Xeon), summing to 37 s.", "r²SCAN+SOC single point with band energies (9 atoms, 50 k-points, with a search for the band edges over many further k-points): 5 s on 16 vCPUs (AMD EPYC).", "Together these used 14 vCPU-minutes.", "Of these, the runs added for a study of the band edges with spin–orbit coupling (methods run: r²SCAN, r²SCAN+SOC) used 4.9 vCPU-minutes.", "A calculation may also rest on runs that weren't added for it."]}}